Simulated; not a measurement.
{"formula": "NaICl2", "space_group": "R-3m", "property": "relaxed structure and formation energy", "method": {"name": "r²SCAN+rVV10", "program": "dft"}, "notes": ["A learned potential took the relaxation's first steps, and DFT finished it. No distortion of lower symmetry was looked for, except any that an order of spins or orbitals brings, so the crystal may be unstable against one.", "The values with spin–orbit coupling rest on a further run, with no atom moved. All the others leave it out.", "The hull is built from a list of measured and predicted phases of these elements, in the same method. Most of those were relaxed by a learned potential and then loosely by DFT, which in a few left the potential's cell as it was.", "The formation energy is relative to bcc Na, solid I₂ and Cl₂ molecules.", "Our list of phases has no other structure of this formula, so none was compared.", "The gap of a halide in r²SCAN+rVV10 is typically 25 to 35% too narrow, by our tests.", "With spin–orbit coupling a gap in r²SCAN+rVV10 is usually too narrow, so it needn't be nearer the real one than the gap without."], "structure": {"cell": {"a": 4.27, "c": 23.417}, "sites": [["Na", "3a", 0, 0, 0], ["I", "3b", 0, 0, 0.5], ["Cl", "6c", 0, 0, 0.3902]], "relaxed_in": "r²SCAN+rVV10", "before_relaxation": {"source": "a calculated one from the Alexandria database", "space_group": "R-3m", "cell": {"a": 4.48, "c": 23.383}, "sites": [["Na", "3a", 0, 0, 0], ["I", "3b", 0, 0, 0.5], ["Cl", "6c", 0, 0, 0.3895]]}}, "values": {"formation_energy_eV_per_atom": -1.159, "energy_above_hull_meV_per_atom": 40, "cohesive_energy_eV_per_atom": 2.46, "band_gap_eV": 1.43, "gap_is_direct": false, "least_direct_gap_eV": 1.5, "density_g_per_cm3": 2.98, "volume_Å3_per_atom": 30.81, "magnetic_order": "none", "formation_energy_with_spin_orbit_eV_per_atom": -1.167, "band_gap_with_spin_orbit_eV": 1.19, "least_direct_gap_with_spin_orbit_eV": 1.26, "dimensions_of_bonding": 3, "is_polar": false, "nearest_neighbours_Å": {"I–Cl": 2.57, "Na–Cl": 2.8}, "neighbours": {"Na": "6 Cl at 2.80 Å [NaCl₆ octahedron, angles 81 to 99°]", "I": "2 Cl at 2.57 Å (180° apart)", "Cl": "1 I at 2.57 Å and 3 Na at 2.80 Å"}, "lowest_mixture_of_other_formulas": [{"formula": "ICl", "space_group": "P2_1/c", "share_of_atoms": 0.5, "formation_energy_eV_per_atom": -0.251, "structure_is_from": "the Materials Project"}, {"formula": "NaCl", "space_group": "Fm-3m", "share_of_atoms": 0.5, "formation_energy_eV_per_atom": -2.147, "structure_is_from": "the Materials Project"}], "energy_above_that_mixture_meV_per_atom": 40}, "notes_on_the_results": {"notes": ["Through its 6 Cl, Na shares edges with 6 Na. That count leaves out I.", "The relaxed crystal is itself among the listed phases, one from Alexandria.", "No moments survive from a start with parallel spins.", "The band gap is indirect, from Γ to the zone-boundary point k = (0, 0, 1.5). The least direct gap lies at the zone-boundary point k = (0, 0, 1.5). Here k is in the reciprocal axes of the conventional cell."], "on_the_method": {"known_error": "On compounds with a large volume per atom in our tests, it missed measured formation enthalpies by 0.06 eV per atom and volumes by 1.7% on average. Its competing phases and elements may have used any of our builds. Put on one zero, their energies agreed within 0.13 meV per atom in nine of ten, but about one magnetic run in fifty ended in another state."}}, "run_times": {"relaxation_and_ground_state": ["The learned potential PET-MAD, first guess at the structure, which DFT may not use (4 atoms): 13 s on 4 vCPUs (Intel Xeon).", "r²SCAN+rVV10 single point, 3 runs (4 atoms): from 4 s (392 k-points) to 8 s (81 k-points, spin-polarised) on 4 vCPUs, summing to 17 s.", "r²SCAN+rVV10 relaxation (4 atoms, 81 k-points, 5 steps): 4 s on 4 vCPUs (AMD EPYC).", "r²SCAN+rVV10 single point with band energies, 2 runs (4 atoms, 81 k-points): 5 s (bands at 24 k-points) and 7 s (bands at 68 k-points) on 4 vCPUs (Intel Xeon).", "r²SCAN+rVV10+SOC single point with band energies (4 atoms, 50 k-points, bands at 10 k-points): 8 s on 4 vCPUs (Intel Xeon).", "r²SCAN+rVV10+SOC single point with band energies (4 atoms, 50 k-points, with a search for the band edges over many further k-points): 5 s on 16 vCPUs (Intel Xeon).", "Together these used 4.9 vCPU-minutes."]}}